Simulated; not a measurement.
{"formula": "SrIn5Ga2", "space_group": "Immm", "property": "orbital make-up of the electronic states", "method": {"name": "r²SCAN, with Löwdin's projections of the states", "program": "our DFT code", "known_error": "In our tests on 61 crystals, our DFT code and VASP agreed within 0.05 eV on a centre and 1 point on a share nine times in ten, but another choice of orbitals often changes a share by 10 to 60% of itself, and typically moves a centre by 0.1 eV, or by 0.3 for an early metal's d and 0.7 for a metal's p."}, "notes": ["Our DFT code projects the states on free atoms' orbitals, made orthogonal by Löwdin's method, and our own script averages over energy, so counts and shares are approximate.", "A shell's centre is the mean energy of the middle 80% of its filled states, over all its element's atoms, and its marks are the means around their 10% and 90% points. Its count includes its share of the bonds, so a formally empty shell has one too.", "Energies are from the Fermi level, and states are counted down to −17 eV. A shell may have gaps between its marks, so its centre is a mean and needn't be a level. Weight in a distant band can pull a mark far out, and the centre too.", "Densities of states are of both spins, and are converged to about 5%, except beside narrow peaks and in dips. Those at the Fermi level are averaged over about 0.1 eV, so beside a steep edge they take in its tail.", "The rest of the states lies in shells that aren't named, such as most elements' outer s, or in no orbital, as between the atoms. Most metals' empty p shells aren't projected on, so their neighbours' counts and shares take in part of that weight.", "The empty d shell of Sr is projected on for the shares, and not for the counts.", "The d shell of Sr is wide enough to take in part of the neighbours' states, so its weight at the Fermi level can be too high.", "These states are calculated without spin–orbit coupling, which would split In 5p."], "values": {"filled_shells": {"In 5s": {"electrons_per_atom": 1.2, "centre_eV": -5.11, "lower_mark_eV": -9.0, "upper_mark_eV": -1.2}, "In 5p": {"electrons_per_atom": 1.9, "centre_eV": -3.52, "lower_mark_eV": -8.2, "upper_mark_eV": -0.7}, "Ga 4s": {"electrons_per_atom": 1.3, "centre_eV": -5.88, "lower_mark_eV": -9.2, "upper_mark_eV": -1.6}, "Ga 4p": {"electrons_per_atom": 2.2, "centre_eV": -3.24, "lower_mark_eV": -7.2, "upper_mark_eV": -0.8}}, "states_at_the_fermi_level_per_eV_per_atom": 0.34, "mean_states_per_eV_per_atom_in_ranges_from_the_fermi_level": {"−1.5 to 0 eV": 0.39, "−0.3 to 0 eV": 0.35, "0 to 0.3 eV": 0.35, "0 to 1.5 eV": 0.44}, "shares_at_the_fermi_level_percent": {"In 5p": 47, "In 5s": 20, "Ga 4p": 14, "Sr 4d": 11, "Ga 4s": 5, "the rest": 4}, "states_at_the_fermi_level_per_eV_per_atom_of_its_element": {"Sr 4d": 0.29, "In 5s": 0.11, "In 5p": 0.26, "Ga 4s": 0.067, "Ga 4p": 0.19}}, "structure": {"cell": {"a": 4.517, "b": 9.175, "c": 10.106}, "sites": [["Sr", "2a", 0, 0, 0], ["In", "2d", 0.5, 0, 0.5], ["In", "8l", 0, 0.1965, 0.3474], ["Ga", "4j", 0.5, 0, 0.2351]], "relaxed_in": "r²SCAN", "starting_structure": "a calculated one from the Alexandria database"}, "ground_state": {"method": "r²SCAN", "program": "our DFT code", "energy_above_hull_meV_per_atom": 83, "magnetic_order": "none"}, "notes_on_the_results": {"notes": ["Within 1.5 eV of the Fermi level the density of states, per eV and atom and averaged over about 0.1 eV, is highest (0.56) at +1.05 eV. Within 1.5 eV of the Fermi level it is lowest (0.30) at −0.40 eV."]}, "run_times": {"this_property": ["Our DFT code, r²SCAN single point with density of states, 2 runs (8 atoms, 9×9×9 k-mesh, 16×16×16 k-mesh for the density of states): 32 to 34 s each on 16 vCPUs (AMD EPYC).", "Of these, the runs added for the analysis of the shells (methods run: r²SCAN) used 8.5 vCPU-minutes.", "Of these, the runs added for the analysis of the Fermi level (methods run: r²SCAN) used 9.1 vCPU-minutes.", "A calculation may also rest on runs that weren't added for it."]}}